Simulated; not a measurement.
{"material": "amorphous Ti₀.₉Nb₀.₁O₂.₀₅ on GaN", "family": "amorphous insulators on GaN and silicon carbide", "design": {"channel": "GaN", "host": "Ti", "guest": "Nb", "share": 0.1, "nitrogen": 0}, "what": "one cell of amorphous Ti₀.₉Nb₀.₁O₂.₀₅", "formula": "Nb4Ti31O72", "method": "Quenched from the melt with the learned potential PET-MAD, which also gave the vibrations, and relaxed with its cell in r²SCAN (our DFT code). The gap with vibrations is from one snapshot, so its difference from the gap at rest is noisy. A gap is at Γ. It passes over one filled level for every 20 anions, and up to as many empty ones that are spread over fewer than ten atoms. Our DFT code is version 0.2.0, and VASP is version 6.6.1, in our patched build r10. PET-MAD gives forces in two ways, as the gradient of its energy and by a quicker direct prediction, which needn't agree with it. This cell was quenched with the gradient, and the glasses in the method's own check against measurements with the direct forces. The optical permittivity is from r²SCAN in VASP.", "check_against_measurements": {"summary": "Barriers for holes were compared with 18 photoemission values from three groups, mostly of simple oxides on GaN. A change of insulator within one group's values was 0.63 eV off, against 1.03 eV for predicting no change, but among the metal oxides alone it was hardly better than predicting no change. Barriers for electrons failed the same check (1.6 eV off, no better than no change), and oxynitrides, the interface's own dipole and the other properties are unchecked.", "properties": {"barrier for holes": {"bar": "missed, with an error in a change of 0.63 eV, where 0.5 was allowed and predicting no change gives 1.03", "least_change_taken_as_resolved": "0.65 eV"}}, "failed": {"barrier for electrons": "an error in a change of 1.63 eV, against a bar of 0.50 and 1.60 for predicting no change"}}, "known_limit": "Against 12 measured cases on GaN and SiC, ten of this method's conduction edges were within about 0.8 eV, as often high as low. MgO's was about 3 eV too low, and that of an oxide of Al and Ti 1.5 eV too high. So a change in the barrier for electrons between insulators was no better than predicting none.", "caveats": ["By our own rule, a cell is partly crystallised if its cations' strongest Bragg peak is over half a perfect crystal's. Glassy ones have 0.15 to 0.4 of it, and some lie between.", "The hybrid's gaps of these glasses can miss those of real films by about 2 eV either way. Silica's is 9.9 eV against a measured 8.9 (Afanas'ev and Stesmans, 2000), and MgO's barriers on GaN are 2.3 eV for holes and 0.1 for electrons, against a measured 1.2 and 2.8 (Supardan and colleagues, 2019)."], "quench_ps": 14.4, "partly_crystallised": false, "density_g_cm3": 3.297, "optical_permittivity_zz": 4.506, "gap_ev": {"r2scan": 3.471, "hse06": 4.634, "dielectric_dependent_pbe0": 5.129, "dielectric_dependent_pbe0_with_vibrations": 4.815}, "cations": {"Nb": {"anions_around": 5.5, "median_bond_angstrom": 1.912}, "Ti": {"anions_around": 5.097, "median_bond_angstrom": 1.881}}, "largest_force_left_ev_angstrom": 0.031, "structure_from_learned_potential": {"lattice_angstrom": [[11.497, 0.0, 0.0], [0.0, 11.497, 0.0], [0.0, 0.0, 11.497]], "sites_fractional": [["O", 0.0779, 0.8045, 0.374], ["O", 0.1391, 0.4953, 0.0223], ["O", 0.1091, 0.5494, 0.5002], ["O", 0.8347, 0.0808, 0.0931], ["O", 0.1661, 0.9818, 0.7809], ["O", 0.7673, 0.6624, 0.0461], ["Ti", 0.4207, 0.3038, 0.7015], ["Ti", 0.6753, 0.9267, 0.4453], ["Ti", 0.6369, 0.338, 0.2883], ["Ti", 0.3906, 0.4122, 0.3111], ["Ti", 0.7226, 0.21, 0.7845], ["Ti", 0.1674, 0.9426, 0.9313], ["Ti", 0.4793, 0.688, 0.3335], ["O", 0.618, 0.6159, 0.3683], ["O", 0.6602, 0.6382, 0.6315], ["O", 0.4587, 0.8519, 0.6371], ["Ti", 0.0284, 0.1396, 0.46], ["O", 0.0283, 0.9922, 0.9826], ["O", 0.6745, 0.2477, 0.4153], ["Ti", 0.8246, 0.2471, 0.0367], ["O", 0.3818, 0.1937, 0.817], ["O", 0.8277, 0.8605, 0.9858], ["Ti", 0.1762, 0.6651, 0.0416], ["Nb", 0.316, 0.1126, 0.2005], ["O", 0.982, 0.0318, 0.5773], ["O", 0.8725, 0.1818, 0.8986], ["O", 0.1365, 0.522, 0.7715], ["O", 0.6805, 0.2527, 0.1515], ["O", 0.4248, 0.2076, 0.0521], ["O", 0.3294, 0.7899, 0.3912], ["Ti", 0.6703, 0.7858, 0.9746], ["Ti", 0.6125, 0.1836, 0.5435], ["O", 0.6151, 0.8947, 0.0681], ["Ti", 0.208, 0.8329, 0.2962], ["O", 0.017, 0.6858, 0.0543], ["O", 0.1842, 0.1279, 0.4641], ["O", 0.1312, 0.4027, 0.2415], ["O", 0.8537, 0.6822, 0.2532], ["Ti", 0.5609, 0.2943, 0.0463], ["O", 0.7338, 0.5551, 0.8266], ["O", 0.9288, 0.5485, 0.6702], ["O", 0.7621, 0.136, 0.6198], ["O", 0.9519, 0.1074, 0.3251], ["Ti", 0.8049, 0.5602, 0.3705], ["O", 0.3827, 0.5628, 0.2848], ["O", 0.5563, 0.4393, 0.9697], ["O", 0.4971, 0.3649, 0.193], ["O", 0.3531, 0.2134, 0.3173], ["Nb", 0.5702, 0.5356, 0.5256], ["O", 0.4757, 0.77, 0.2], ["O", 0.9358, 0.9491, 0.7749], ["Nb", 0.3286, 0.7872, 0.5644], ["O", 0.9396, 0.4832, 0.3597], ["O", 0.0295, 0.2973, 0.4728], ["Ti", 0.4584, 0.5681, 0.8926], ["O", 0.1908, 0.7875, 0.9439], ["O", 0.7317, 0.4527, 0.2671], ["O", 0.5817, 0.2275, 0.7094], ["O", 0.8636, 0.6828, 0.4669], ["O", 0.7362, 0.4792, 0.5144], ["O", 0.0367, 0.7712, 0.6563], ["Ti", 0.1116, 0.3454, 0.0961], ["O", 0.7428, 0.0356, 0.8122], ["O", 0.7128, 0.884, 0.6054], ["O", 0.3138, 0.5912, 0.9557], ["O", 0.6434, 0.8215, 0.8252], ["O", 0.4547, 0.0239, 0.1984], ["Ti", 0.2926, 0.2445, 0.4936], ["Ti", 0.9176, 0.7866, 0.3662], ["Ti", 0.5804, 0.7626, 0.6978], ["Ti", 0.8488, 0.0179, 0.2415], ["O", 0.657, 0.2287, 0.9337], ["O", 0.5165, 0.4124, 0.4046], ["Ti", 0.0748, 0.927, 0.6638], ["Ti", 0.5568, 0.9087, 0.2134], ["O", 0.7908, 0.4058, 0.0125], ["Ti", 0.3045, 0.1874, 0.9483], ["O", 0.2654, 0.3861, 0.4214], ["Ti", 0.7821, 0.4992, 0.6813], ["O", 0.6908, 0.9933, 0.2788], ["O", 0.4771, 0.661, 0.7701], ["O", 0.223, 0.9881, 0.2515], ["Ti", 0.7034, 0.5271, 0.9742], ["O", 0.5121, 0.4356, 0.6368], ["O", 0.5677, 0.6543, 0.9783], ["Ti", 0.8804, 0.0096, 0.9282], ["O", 0.3769, 0.4302, 0.8203], ["O", 0.2729, 0.3005, 0.6408], ["O", 0.2129, 0.9002, 0.5729], ["O", 0.5707, 0.8361, 0.3781], ["O", 0.2145, 0.7295, 0.1784], ["O", 0.8387, 0.9177, 0.4108], ["O", 0.9686, 0.2894, 0.0943], ["Ti", 0.2271, 0.4597, 0.8804], ["O", 0.4458, 0.2248, 0.5442], ["O", 0.2104, 0.2135, 0.1196], ["O", 0.2788, 0.0354, 0.9976], ["Ti", 0.8103, 0.9923, 0.6753], ["Ti", 0.8901, 0.7519, 0.1031], ["Nb", 0.0803, 0.6122, 0.6439], ["O", 0.1927, 0.3078, 0.9262], ["O", 0.7831, 0.35, 0.7301], ["O", 0.9231, 0.8817, 0.204], ["O", 0.581, 0.0424, 0.4927], ["O", 0.4509, 0.6518, 0.5081], ["O", 0.2483, 0.6776, 0.6443], ["Ti", 0.0811, 0.4254, 0.3944]]}, "structure_after_r2scan": {"lattice_angstrom": [[11.392, -0.101, 0.197], [-0.101, 11.491, 0.144], [0.197, 0.144, 11.577]], "sites_fractional": [["O", 0.077, 0.7974, 0.3721], ["O", 0.1384, 0.4957, 0.031], ["O", 0.1138, 0.5464, 0.5071], ["O", 0.8373, 0.0814, 0.0896], ["O", 0.1686, 0.9815, 0.7684], ["O", 0.7655, 0.6638, 0.0422], ["Ti", 0.4182, 0.3023, 0.7032], ["Ti", 0.6745, 0.9301, 0.4409], ["Ti", 0.6393, 0.3366, 0.2888], ["Ti", 0.3931, 0.4119, 0.3157], ["Ti", 0.7188, 0.2074, 0.7854], ["Ti", 0.1698, 0.943, 0.9193], ["Ti", 0.4819, 0.6882, 0.3319], ["O", 0.6211, 0.6142, 0.3671], ["O", 0.6601, 0.6382, 0.6266], ["O", 0.462, 0.851, 0.6344], ["Ti", 0.0225, 0.1396, 0.4579], ["O", 0.0297, 0.9918, 0.9713], ["O", 0.6766, 0.2475, 0.4161], ["Ti", 0.8263, 0.2469, 0.0341], ["O", 0.3795, 0.1958, 0.8241], ["O", 0.8275, 0.8628, 0.9842], ["Ti", 0.1775, 0.6688, 0.0403], ["Nb", 0.3183, 0.1163, 0.2104], ["O", 0.974, 0.0249, 0.5711], ["O", 0.8747, 0.1851, 0.8958], ["O", 0.1314, 0.5206, 0.7787], ["O", 0.6811, 0.2502, 0.1529], ["O", 0.4229, 0.2049, 0.0614], ["O", 0.3321, 0.7856, 0.3874], ["Ti", 0.6688, 0.788, 0.9722], ["Ti", 0.612, 0.1815, 0.5458], ["O", 0.6146, 0.9023, 0.0606], ["Ti", 0.2112, 0.8303, 0.2951], ["O", 0.0164, 0.6875, 0.0528], ["O", 0.1783, 0.1275, 0.4708], ["O", 0.1329, 0.4001, 0.2491], ["O", 0.8505, 0.6831, 0.2506], ["Ti", 0.5626, 0.293, 0.0502], ["O", 0.7278, 0.5551, 0.8233], ["O", 0.9268, 0.5494, 0.6689], ["O", 0.7618, 0.136, 0.6166], ["O", 0.9569, 0.1106, 0.3194], ["Ti", 0.8043, 0.5602, 0.3701], ["O", 0.3856, 0.5627, 0.2875], ["O", 0.5533, 0.4381, 0.9736], ["O", 0.4994, 0.3632, 0.1973], ["O", 0.356, 0.2107, 0.3267], ["Nb", 0.5694, 0.5364, 0.5244], ["O", 0.4866, 0.7684, 0.1977], ["O", 0.9345, 0.9514, 0.771], ["Nb", 0.3333, 0.7881, 0.5605], ["O", 0.9441, 0.4899, 0.3633], ["O", 0.0203, 0.2961, 0.4766], ["Ti", 0.459, 0.5663, 0.8926], ["O", 0.1937, 0.7882, 0.9362], ["O", 0.7377, 0.4511, 0.266], ["O", 0.5797, 0.2243, 0.7101], ["O", 0.8562, 0.6848, 0.4631], ["O", 0.7353, 0.4784, 0.5147], ["O", 0.0385, 0.7692, 0.6597], ["Ti", 0.112, 0.3451, 0.1054], ["O", 0.743, 0.0377, 0.8121], ["O", 0.7134, 0.8857, 0.6015], ["O", 0.3129, 0.5927, 0.9555], ["O", 0.6509, 0.8183, 0.8208], ["O", 0.4535, 0.021, 0.2022], ["Ti", 0.2886, 0.2429, 0.5034], ["Ti", 0.916, 0.7873, 0.3595], ["Ti", 0.5859, 0.7641, 0.6941], ["Ti", 0.8549, 0.0197, 0.2381], ["O", 0.6537, 0.2257, 0.9346], ["O", 0.5181, 0.4104, 0.4068], ["Ti", 0.0761, 0.925, 0.6569], ["Ti", 0.5617, 0.9128, 0.2089], ["O", 0.7858, 0.4046, 0.0088], ["Ti", 0.3026, 0.1893, 0.9575], ["O", 0.2647, 0.3825, 0.4269], ["Ti", 0.7787, 0.4986, 0.6797], ["O", 0.6921, 0.9988, 0.2753], ["O", 0.4802, 0.6604, 0.7701], ["O", 0.2219, 0.988, 0.2599], ["Ti", 0.7018, 0.5283, 0.9726], ["O", 0.5102, 0.4344, 0.6391], ["O", 0.5658, 0.6541, 0.9782], ["Ti", 0.8809, 0.0132, 0.9226], ["O", 0.3742, 0.4307, 0.8251], ["O", 0.2679, 0.2999, 0.6478], ["O", 0.2147, 0.8984, 0.5627], ["O", 0.5718, 0.8366, 0.3774], ["O", 0.2182, 0.7358, 0.1722], ["O", 0.8394, 0.9195, 0.4017], ["O", 0.9657, 0.2925, 0.0973], ["Ti", 0.2239, 0.4607, 0.8867], ["O", 0.4426, 0.2222, 0.5509], ["O", 0.2086, 0.2106, 0.1313], ["O", 0.2739, 0.0356, 0.9928], ["Ti", 0.8107, 0.9927, 0.6722], ["Ti", 0.8883, 0.7539, 0.1001], ["Nb", 0.0833, 0.6099, 0.6485], ["O", 0.1896, 0.3083, 0.939], ["O", 0.7815, 0.3492, 0.7297], ["O", 0.9256, 0.8838, 0.1971], ["O", 0.5786, 0.0425, 0.492], ["O", 0.4512, 0.6515, 0.5088], ["O", 0.2509, 0.6798, 0.6467], ["Ti", 0.0807, 0.4258, 0.4004]]}, "run_times": ["r²SCAN and HSE06 on the channel's crystal in our DFT code (4 atoms): 11 s on 16 vCPUs (Intel Xeon).", "melt and quench of the insulator on the channel with PET-MAD, 10 runs (287 atoms): 1,084 to 1,875 s each on 16 vCPUs (AMD EPYC).", "r²SCAN relaxation of the stack in our DFT code, 10 runs (377 atoms): 315 to 702 s each on 16 vCPUs (AMD EPYC, Intel Xeon).", "melt, quench and vibrations of the glass with PET-MAD, on its energy's gradient, 6 runs (107 atoms): 1,930 to 2,002 s each on 4 vCPUs (Intel Xeon).", "r²SCAN relaxation of the glass in our DFT code, 6 runs (107 atoms): 253 to 1,391 s each on 16 vCPUs (AMD EPYC, Intel Xeon).", "levels of the glass in our DFT code, once with HSE06 and twice with dielectric-dependent PBE0, 6 runs (107 atoms): 326 to 643 s each on 16 vCPUs (AMD EPYC, Intel Xeon)."]}